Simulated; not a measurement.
{"material": "amorphous SiO₂/largely crystalline HfO₂ with an oxide layer of 75% W and 25% Rb", "family": "dipole layers between amorphous silica and largely crystalline hafnia", "design": {"dopant": "W", "codopant": "Rb", "share": 25}, "added_cations_1e14_per_cm2": {"Rb": 1.81, "W": 5.44}, "method": "Learned potentials made this structure. NEP89 quenched the two films, and PET-MAD relaxed them, and then, with every mass set to 25 u, melted the middle of the stack at 5000 K, held it at 3200 K for 4.5 ps, cooled it to 1400 K in 9 ps and then to 100 K, and relaxed it. r²SCAN at 500 eV (PAW, Γ point, dipole correction) then relaxed it for up to 12 steps, towards 0.12 eV/Å. Atoms tagged 0 stayed where the potentials put them, and those tagged 2 moved as one body. The undoped stacks' and crystalline oxides' values were calculated beforehand in the DFT code, with the same PAW files. A threshold shift is the vacuum step of a blank, which is the same stack with a layer of HfO₂, less this stack's.", "check_against_measurements": "This method missed its check: for six elements, differences between mean shifts were 0.32 V off, where 0.25 was allowed and predicting no change gives 0.44. That supports a large change's direction, and not its size. The other quantities are unchecked. No measured shift was compared for Rb. No measured shift was compared for W.", "limits": "There is no silicon channel, gate metal or fixed charge, and the layer was put at the interface by hand. The potentials have no explicit long-range electrostatics. PET-MAD's energies favour large dipoles more than r²SCAN's do, so it probably exaggerates differences between layers. The slab's free faces can set its gap. The melt's height is fixed by an assumed volume for each oxide, which the added thickness mostly repeats.", "note": "This is one small glass. Its step scatters from glass to glass by 0.6 to 1.2 V, depending on the layer, so only the mean of many is a prediction. A state's shares are as the DFT code divides it among the atoms, and another division would give other shares.", "zero_of_the_shifts": "The blank only adds HfO₂ to HfO₂, which should shift nothing, yet its vacuum step lies 0.26 ± 0.05 V from that of the stack with no layer, for an unknown cause. So the zero of these shifts is unsure by about that much, and those from the blank were mostly more negative than the measured ones.", "threshold_shift_of_all_cells_V": {"mean": -0.943, "standard_error": 0.091, "cells": 125, "mean_from_the_stack_with_no_layer": -0.665}, "r2SCAN": {"vacuum_step_hafnia_less_silica_eV": -0.768, "slab_gap_eV": 2.782, "highest_filled_state_shares": {"O": 0.95, "Si": 0.0, "Hf": 0.05, "W": 0.0, "Rb": 0.0}, "lowest_empty_state_shares": {"O": 0.36, "Si": 0.0, "Hf": 0.06, "W": 0.57, "Rb": 0.0}, "threshold_shift_V": -0.912, "largest_force_left_eV_per_angstrom": 0.091, "dopants": {"Rb": {"effective_coordination_number": 6.09, "oxygen_bond_angstrom": 2.97, "share_of_its_oxygens_on_Si": 0.33, "share_of_its_oxygens_on_Hf": 0.42}, "W": {"effective_coordination_number": 4.53, "oxygen_bond_angstrom": 1.835, "share_of_its_oxygens_on_Si": 0.22, "share_of_its_oxygens_on_Hf": 0.44}}, "Si_O_Si_bridges": 45, "oxygens_on_one_Si": 6, "O_O_bonds": 0}, "structure_from_the_learned_potentials": {"cell_angstrom": [10.5, 10.5, 31.0], "elements": "O O Si O O Si O Si Si O O O Si O O O O O O O O O O Si O O O O O Si Si O Si Si O O O O Si O O O O Si Si O Si Si Si O O Si Si O Si O O O Si O O O Si O Si O O Si O O O Si O O Hf O O O Hf O Hf O O O O O O Hf O O Hf O O O O O Hf O Hf O Hf O Hf O Hf Hf O Hf Hf Hf O Hf O O Hf O O Hf O Hf O Hf O O O O O O O O Hf Hf O Hf O O O O Hf O Hf O O O O O O W O O W O O W Rb O O O O O O O O O W W Rb O O W O", "tags": "101110010000011110111100011001100101111000100010100000101101001000011010121221211211122112111121122211222212222121212122112212211112111222211212111111111111111111111111111", "positions_angstrom": [[6.548, 6.772, 11.203], [4.267, 9.809, 9.033], [2.87, 1.271, 11.909], [9.156, 0.913, 12.697], [1.766, 0.732, 13.025], [1.011, 0.326, 6.986], [6.202, 9.382, 7.113], [7.725, 0.191, 12.246], [4.406, 6.244, 7.454], [1.91, 1.123, 5.884], [3.037, 5.492, 7.845], [6.726, 3.792, 5.425], [10.164, 8.204, 6.873], [1.238, 6.624, 10.068], [6.854, 10.356, 13.561], [2.678, 8.867, 13.477], [8.665, 3.277, 11.787], [7.624, 4.59, 7.843], [2.497, 9.109, 10.768], [2.566, 9.102, 16.061], [0.502, 3.036, 13.117], [2.499, 1.128, 10.331], [8.337, 10.475, 8.103], [10.288, 6.881, 9.414], [7.386, 8.302, 9.152], [2.06, 4.145, 9.636], [7.911, 9.178, 11.592], [5.408, 3.419, 7.707], [9.9, 5.67, 8.408], [3.466, 9.169, 12.102], [4.972, 6.61, 11.706], [10.489, 1.35, 7.691], [3.357, 1.663, 6.411], [2.256, 5.478, 10.571], [8.288, 2.269, 6.771], [1.718, 5.084, 12.04], [6.308, 2.291, 14.07], [3.04, 2.817, 12.264], [7.697, 7.833, 10.656], [9.252, 4.658, 5.921], [2.946, 2.609, 7.692], [0.332, 9.541, 6.26], [3.799, 6.035, 10.707], [2.288, 4.052, 8.02], [7.985, 3.82, 6.453], [8.599, 2.178, 9.407], [7.692, 2.632, 10.656], [4.647, 9.438, 7.492], [2.766, 10.202, 9.569], [0.233, 6.815, 6.238], [1.908, 10.267, 8.21], [6.268, 4.406, 8.696], [8.918, 1.454, 8.009], [4.84, 5.424, 6.089], [1.933, 3.794, 12.97], [10.433, 8.205, 8.487], [4.694, 8.168, 12.0], [6.575, 3.721, 10.134], [7.622, 9.087, 7.766], [9.145, 7.068, 10.573], [4.16, 0.255, 6.639], [5.475, 5.844, 8.663], [9.45, 2.519, 13.019], [4.175, 7.852, 7.245], [10.364, 5.351, 6.876], [8.543, 8.26, 6.713], [1.026, 4.237, 7.019], [4.125, 5.162, 14.452], [4.761, 5.749, 13.069], [4.233, 2.712, 5.495], [7.022, 1.256, 11.23], [5.255, 3.833, 6.11], [8.806, 2.916, 14.442], [6.668, 0.727, 25.515], [6.91, 2.409, 21.354], [6.671, 4.226, 25.525], [1.416, 0.725, 25.515], [7.545, 4.045, 16.62], [2.712, 9.467, 25.146], [0.41, 9.199, 19.94], [6.869, 6.063, 21.466], [9.438, 2.474, 23.756], [5.674, 0.762, 21.893], [2.809, 7.703, 21.771], [5.579, 6.138, 19.961], [9.109, 7.726, 25.567], [6.716, 5.973, 23.563], [4.247, 0.589, 20.037], [5.586, 4.193, 21.727], [6.712, 9.476, 23.558], [1.887, 2.293, 21.421], [3.581, 2.524, 20.238], [0.141, 4.41, 21.954], [5.549, 7.709, 21.938], [6.717, 2.483, 23.561], [0.356, 0.668, 21.871], [9.906, 0.507, 19.932], [1.464, 5.971, 23.563], [2.714, 2.47, 25.149], [6.668, 7.728, 25.516], [7.023, 9.602, 21.351], [8.305, 5.976, 19.905], [7.964, 9.473, 25.142], [4.184, 9.469, 23.756], [0.05, 0.724, 24.042], [7.965, 2.472, 25.146], [8.158, 4.264, 21.831], [7.965, 5.973, 25.148], [2.713, 5.968, 25.151], [0.05, 7.723, 24.042], [3.858, 7.72, 25.573], [4.251, 7.75, 20.281], [3.862, 4.219, 25.575], [8.461, 9.382, 19.785], [5.299, 7.721, 24.045], [0.26, 7.639, 21.921], [4.187, 5.971, 23.762], [6.523, 2.905, 18.063], [1.416, 7.72, 25.518], [0.053, 4.224, 24.046], [8.226, 0.91, 21.235], [1.669, 5.976, 21.452], [9.109, 0.721, 25.567], [9.436, 9.475, 23.75], [3.014, 6.047, 19.893], [3.857, 0.715, 25.569], [1.467, 2.48, 23.562], [5.615, 9.405, 19.968], [7.908, 3.384, 19.558], [3.001, 0.63, 21.801], [4.22, 4.45, 20.15], [5.304, 4.223, 24.049], [2.659, 4.236, 21.656], [1.767, 9.484, 21.453], [1.466, 6.83, 17.272], [4.189, 2.473, 23.762], [1.463, 9.472, 23.559], [9.112, 4.222, 25.569], [5.298, 0.721, 24.043], [8.058, 7.778, 21.706], [9.522, 7.707, 20.337], [1.42, 4.223, 25.524], [6.214, 9.48, 15.874], [9.437, 5.974, 23.759], [6.008, 1.711, 19.607], [3.103, 9.384, 19.916], [2.718, 4.347, 14.284], [2.947, 7.481, 16.726], [3.732, 6.451, 15.419], [1.501, 1.092, 19.731], [1.812, 10.205, 14.6], [5.04, 4.056, 18.349], [0.241, 9.548, 14.632], [1.674, 1.436, 17.8], [8.354, 7.946, 14.274], [4.08, 0.198, 12.1], [6.218, 1.592, 16.559], [7.443, 5.185, 13.948], [0.164, 5.8, 19.954], [1.686, 3.139, 17.809], [10.358, 0.862, 17.969], [5.261, 4.373, 15.243], [4.125, 0.459, 14.81], [1.661, 1.03, 15.886], [7.111, 3.751, 14.861], [9.433, 4.38, 20.47], [6.618, 6.716, 17.438], [10.266, 2.804, 20.112], [4.106, 7.661, 18.053], [5.848, 0.504, 15.093], [3.411, 0.886, 18.084]]}, "structure_after_r2SCAN": {"cell_angstrom": [10.5, 10.5, 31.0], "elements": "O O Si O O Si O Si Si O O O Si O O O O O O O O O O Si O O O O O Si Si O Si Si O O O O Si O O O O Si Si O Si Si Si O O Si Si O Si O O O Si O O O Si O Si O O Si O O O Si O O Hf O O O Hf O Hf O O O O O O Hf O O Hf O O O O O Hf O Hf O Hf O Hf O Hf Hf O Hf Hf Hf O Hf O O Hf O O Hf O Hf O Hf O O O O O O O O Hf Hf O Hf O O O O Hf O Hf O O O O O O W O O W O O W Rb O O O O O O O O O W W Rb O O W O", "tags": "101110010000011110111100011001100101111000100010100000101101001000011010121221211211122112111121122211222212222121212122112212211112111222211212111111111111111111111111111", "positions_angstrom": [[6.522, 6.766, 11.197], [4.267, 9.809, 9.033], [2.788, 1.208, 11.924], [9.096, 0.881, 12.694], [1.628, 0.657, 12.964], [1.011, 0.326, 6.986], [6.202, 9.382, 7.113], [7.667, 0.162, 12.256], [4.406, 6.244, 7.454], [1.91, 1.123, 5.884], [3.037, 5.492, 7.845], [6.726, 3.792, 5.425], [10.164, 8.204, 6.873], [1.226, 6.607, 10.075], [6.765, 10.326, 13.546], [2.539, 8.772, 13.426], [8.61, 3.252, 11.808], [7.624, 4.59, 7.843], [2.479, 9.051, 10.722], [2.273, 8.966, 15.997], [0.427, 3.015, 13.141], [2.475, 1.091, 10.332], [8.337, 10.475, 8.103], [10.288, 6.881, 9.414], [7.386, 8.302, 9.152], [2.048, 4.126, 9.628], [7.878, 9.158, 11.59], [5.408, 3.419, 7.707], [9.9, 5.67, 8.408], [3.387, 9.094, 12.097], [4.947, 6.562, 11.705], [10.489, 1.35, 7.691], [3.357, 1.663, 6.411], [2.229, 5.448, 10.576], [8.288, 2.269, 6.771], [1.673, 5.035, 12.03], [6.159, 2.207, 14.102], [2.961, 2.751, 12.291], [7.683, 7.822, 10.654], [9.252, 4.658, 5.921], [2.946, 2.609, 7.692], [0.332, 9.541, 6.26], [3.773, 5.995, 10.702], [2.288, 4.052, 8.02], [7.985, 3.82, 6.453], [8.599, 2.178, 9.407], [7.669, 2.604, 10.653], [4.647, 9.438, 7.492], [2.761, 10.178, 9.567], [0.233, 6.815, 6.238], [1.908, 10.267, 8.21], [6.268, 4.406, 8.696], [8.918, 1.454, 8.009], [4.84, 5.424, 6.089], [1.866, 3.751, 12.978], [10.433, 8.205, 8.487], [4.629, 8.102, 12.042], [6.564, 3.704, 10.126], [7.622, 9.087, 7.766], [9.13, 7.058, 10.559], [4.16, 0.255, 6.639], [5.475, 5.844, 8.663], [9.384, 2.479, 13.039], [4.175, 7.852, 7.245], [10.364, 5.351, 6.876], [8.543, 8.26, 6.713], [1.026, 4.237, 7.019], [4.084, 5.103, 14.42], [4.756, 5.644, 13.032], [4.233, 2.712, 5.495], [6.991, 1.226, 11.209], [5.255, 3.833, 6.11], [8.713, 2.821, 14.465], [6.23, 0.518, 25.479], [6.462, 2.204, 21.328], [6.233, 4.017, 25.489], [0.979, 0.516, 25.48], [7.332, 3.788, 16.689], [2.275, 9.258, 25.11], [-0.029, 9.002, 19.914], [6.431, 5.856, 21.431], [9.0, 2.266, 23.72], [5.241, 0.561, 21.857], [2.382, 7.496, 21.741], [5.148, 5.933, 19.923], [8.672, 7.518, 25.532], [6.278, 5.764, 23.527], [3.805, 0.385, 19.999], [5.159, 3.988, 21.678], [6.275, 9.268, 23.522], [1.473, 2.093, 21.397], [3.155, 2.324, 20.206], [-0.27, 4.165, 21.904], [5.117, 7.497, 21.901], [6.279, 2.274, 23.525], [-0.076, 0.475, 21.824], [9.477, 0.314, 19.894], [1.027, 5.762, 23.527], [2.277, 2.262, 25.113], [6.231, 7.519, 25.481], [6.592, 9.411, 21.318], [7.868, 5.771, 19.878], [7.526, 9.264, 25.106], [3.747, 9.26, 23.72], [-0.387, 0.516, 24.006], [7.528, 2.264, 25.11], [7.75, 4.063, 21.818], [7.527, 5.765, 25.112], [2.276, 5.76, 25.115], [-0.388, 7.515, 24.006], [3.42, 7.512, 25.537], [3.823, 7.55, 20.254], [3.425, 4.01, 25.539], [8.026, 9.195, 19.756], [4.861, 7.512, 24.01], [-0.17, 7.439, 21.886], [3.75, 5.762, 23.727], [6.12, 2.697, 18.056], [0.979, 7.512, 25.482], [-0.384, 4.015, 24.01], [7.792, 0.72, 21.199], [1.243, 5.778, 21.412], [8.672, 0.512, 25.531], [8.998, 9.266, 23.714], [2.582, 5.855, 19.842], [3.42, 0.507, 25.533], [1.03, 2.272, 23.526], [5.183, 9.208, 19.948], [7.427, 3.2, 19.566], [2.567, 0.425, 21.764], [3.79, 4.253, 20.096], [4.866, 4.014, 24.014], [2.244, 4.049, 21.609], [1.333, 9.274, 21.423], [1.318, 6.521, 17.014], [3.752, 2.264, 23.726], [1.025, 9.263, 23.523], [8.675, 4.013, 25.533], [4.861, 0.512, 24.007], [7.619, 7.58, 21.674], [9.079, 7.514, 20.32], [0.982, 4.014, 25.488], [5.897, 9.271, 15.716], [9.0, 5.765, 23.723], [5.578, 1.488, 19.558], [2.664, 9.178, 19.883], [2.658, 4.32, 14.278], [2.75, 7.34, 16.6], [3.718, 6.45, 15.314], [1.062, 0.92, 19.693], [1.598, 10.091, 14.519], [4.638, 3.852, 18.301], [0.041, 9.406, 14.428], [1.249, 1.244, 17.758], [8.127, 7.836, 14.286], [3.992, 0.126, 12.119], [5.958, 1.329, 16.567], [7.374, 5.098, 14.066], [-0.268, 5.602, 19.924], [1.259, 2.946, 17.763], [9.955, 0.631, 17.907], [5.165, 4.303, 15.266], [3.889, 0.388, 14.768], [1.324, 0.867, 15.824], [7.016, 3.622, 14.904], [9.001, 4.174, 20.446], [6.292, 6.44, 17.407], [9.797, 2.619, 19.998], [3.789, 7.506, 18.017], [5.619, 0.361, 15.045], [2.973, 0.679, 18.052]]}, "run_times": ["melt and quench of 2 cells with the learned potential PET-MAD, 64 runs (171 atoms): 2,789 to 5,677 s each on 4 vCPUs (AMD EPYC, Intel Xeon).", "r²SCAN relaxation, 128 runs (171 atoms): 146 to 1,477 s each on 16 vCPUs (AMD EPYC, Intel Xeon).", "HSE06 single point, 4 runs (171 atoms): 483 to 1,180 s each on 16 vCPUs (AMD EPYC, Intel Xeon)."]}